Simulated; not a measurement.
{"formula": "GdRh3B", "space_group": "Pm-3m", "property": "magnetic ground state among collinear orders", "method": {"name": "r²SCAN", "program": "dft", "known_error": "On compounds whose moments are Gd's in our tests, it told rightly whether a magnet has a net moment or is an antiferromagnet in 74 of 88, and gave a net moment to 14 of the 68 antiferromagnets. Its competing phases and elements may have used one too. Put on one zero, their energies agreed within 0.13 meV per atom in nine of ten, but about one magnetic run in fifty ended in another state."}, "notes": ["The moments are spins alone, and a site's is that within a sphere whose radius is about 0.4 of its atom's shortest bond.", "The polarisation is averaged over about 0.1 eV.", "r²SCAN can choose the wrong magnetic order in a metal."], "caution": "Some of these results are doubtful; see the notes after them.", "structure": {"cell": {"a": 4.193}, "sites": [["Gd", "1a", 0, 0, 0], ["Rh", "3c", 0, 0.5, 0.5], ["B", "1b", 0.5, 0.5, 0.5]], "relaxed_in": "r²SCAN", "starting_structure": "a measured one from the Crystallography Open Database"}, "values": {"magnetic_order": "ferromagnetic", "kind_of_order_is_decided_in_this_method": true, "net_moment_μB_per_formula_unit": 6.33, "magnetisation_T": 1.0, "site_moments_μB": {"Gd": 7.06, "Rh": -0.29}, "spin_polarisation_at_fermi_level_percent": 17, "list_of_orders": [{"order": "parallel spins", "energy_meV_per_magnetic_atom": 0}, {"order": "spins opposed in all of the Gd–Gd pairs at 4.19 Å and none at 5.93 Å", "energy_meV_per_magnetic_atom": 9.9}, {"order": "spins opposed in 2/3 of the Gd–Gd pairs at 4.19 Å and 2/3 at 5.93 Å", "energy_meV_per_magnetic_atom": 15.1}, {"order": "spins opposed in 1/3 of the Gd–Gd pairs at 4.19 Å and half at 5.93 Å", "energy_meV_per_magnetic_atom": 15.5}]}, "measured": ["Measured: saturation moment per atom 1.384 μB (cubic perovskite, powder, in a saturating field, SQUID magnetometry).", "Measured: saturation moment per atom 1.374 μB (cubic perovskite, ceramic, 2 K, isothermal magnetisation)."], "ground_state": {"method": "r²SCAN", "program": "dft", "energy_above_hull_meV_per_atom": 0}, "notes_on_the_results": {"notes": ["By their coarse meshes of k-points, the list's energies can be several meV off.", "The opposed moments on Rh are too small to count in the order's name, and over 0.5 μB they would make it ferrimagnetic.", "This is the lowest state found from five collinear starts. The list's distances and energies, per Gd, are from rougher runs with fewer k-points, on the structure relaxed from parallel spins. With the full k-points, and relaxed only where that promised a gain, the best other state lies 14.3 meV per Gd higher. The list leaves out further states, from +16.0 up."]}}